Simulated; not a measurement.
{"formula": "VCrGeC", "space_group": "P-3m1", "property": "magnetocrystalline anisotropy and orbital moments", "method": {"name": "r²SCAN with spin–orbit coupling, in the projected form, by second variation, summed by tetrahedra", "program": "dft", "known_error": "On 20 ferromagnetic metals in our tests, given their measured structures and orders, it had the measured easy direction for 16 and the anisotropy constant within a factor of two for 10, but another order can reverse its sign. r²SCAN has no unique form for spins that can tilt. On 60 random magnets with small cells, in the DFT code but with smearing, older PAW data and coarser k-meshes, the spin–orbit part in its multicollinear form, which we trust less, differed from the projected form's by a median of 21%, and had the other sign for 6. In the projected form, second variation came within 10% of self-consistent runs for 56 of the 58 of those that had both."}, "notes": ["In the calculated order, spins are opposed in all of the Cr–Cr pairs at 2.69 Å and in none at 3.00 Å. The real crystal's pattern can be another.", "The anisotropy is for 0 K, and includes the dipolar energy. We haven't tested the orbital moments against measurements.", "The remaining notes are on the crystal's structure and ground state.", "r²SCAN puts the magnetic metals Cr, Fe and Co too low in energy beside many of their compounds, so one that has been made can seem unstable, most of all where that element is among its competing phases.", "r²SCAN can give a metal moments that are too large, or that the real one lacks, and can choose the wrong order."], "values": {"anisotropy_constant_MJ_per_m3": -0.31, "anisotropy_energy_meV_per_magnetic_atom": -0.091, "easy_plane_at_right_angles_to": "c", "direction_is_clear_of_the_k_point_error": true, "orbital_moments_μB": {"spins along c": {"Cr": -0.011}, "spins along a": {"Cr": -0.009}}}, "structure": {"cell": {"a": 2.999, "c": 12.213}, "sites": [["V", "2d", "1/3", "2/3", 0.0876], ["Cr", "2d", "1/3", "2/3", 0.4155], ["Ge", "2d", "1/3", "2/3", 0.7507], ["C", "1a", 0, 0, 0], ["C", "1b", 0, 0, 0.5]], "relaxed_in": "r²SCAN", "starting_structure": "a calculated one from the Materials Project"}, "ground_state": {"method": "r²SCAN", "program": "dft", "energy_above_hull_meV_per_atom": 18, "magnetic_order": "antiferromagnetic"}, "notes_on_the_results": {"notes": ["Spin–orbit coupling is added to the collinear state by second variation. In r²SCAN the spin moments within atomic spheres are V ±0.13, Cr ±2.01, Ge ±0.04 μB.", "The spins lie in the plane at right angles to c. Along c they cost 0.091 meV per magnetic atom more, so K = −0.307 MJ/m³, to within about 0.004 from the k-points and how they are summed.", "In meV per magnetic atom, the energy along a less that along c is made of −0.010 from spin–orbit coupling in second variation with smearing, +0.003 from removing the smearing and −0.084 from the dipolar fields between the atoms (without a sample's shape). Half the change in each element's spin–orbit energy is V −0.008, Cr −0.001, Ge +0.000, C −0.001. That splits what two elements cause together equally between them, and would add up to the first part if second order were exact.", "Orbital moments are means over a site's atoms, projected on orthogonalised (Löwdin) atomic orbitals, in second variation, and positive where parallel to the atom's spin.", "The dipolar part is summed over the spin density of the run without spin–orbit coupling. It leaves out each atom's field on itself, taking an atom to be all the points that lie nearest to it. With touching spheres as the atoms, it would be −0.080 meV per magnetic atom, in place of −0.084.", "In its projected form, r²SCAN sees the spin density only along the direction that is being tested, so a tilt of the spins away from that direction has no exchange field.", "The finest k-mesh has 2,352 points. The directions' energies are summed on it by tetrahedra, which have no smearing but converge more slowly with the k-mesh. The density, the spin and orbital moments and the elements' shares have a Gaussian smearing of 0.1 eV. The PAW data and the cutoff, of 528 eV, are the defaults of the DFT code."]}, "run_times": {"this_property": ["r²SCAN single point (16 atoms, 294 k-points, spin-polarised): 39 s on 4 vCPUs (Intel Xeon).", "NumPy and SciPy, dipolar sum over the spin density: 7 s on 4 vCPUs (Intel Xeon).", "r²SCAN single point with force-theorem magnetic anisotropy, continued from the converged state, 2 runs (16 atoms, 294 k-points, spin-polarised): 1.8 min and 5.8 min (2,352-point k-mesh for the non-self-consistent bands) on 4 vCPUs (Intel Xeon).", "Together these used 33 vCPU-minutes."]}}